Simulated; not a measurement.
{"formula": "Y4AuCSb", "space_group": "Cmcm", "property": "optical response and colour of a metal", "method": {"name": "r²SCAN", "program": "dft", "known_error": "In our tests on 21 metals, its reflectance near 633 nm missed the measured one by 4 percentage points in the median, but by 19 to 28 in copper, TiN and AuAl₂, and in an earlier test by 38 in VN."}, "notes": ["The spectrum is that of independent particles, without local fields or spin–orbit coupling. The free electrons' damping isn't calculated, but taken as 0.1 eV. The transitions between bands are smeared by 0.1 eV, and their lifetimes, which would smooth peaks and dips, are left out.", "A reflectance is a flat surface's at normal incidence, and the colour is that of its mirror reflection in daylight. They and ε are means over polarisations. The film is free-standing and has that mean ε, and the sunlight is AM1.5G. The sphere is far smaller than the wavelength, and a value for a range is a mean over photon energy."], "caution": "Some of these results are doubtful; see the notes after them.", "structure": {"cell": {"a": 6.823, "b": 15.056, "c": 6.78}, "sites": [["Y", "4c", 0, 0.0745, 0.25], ["Y", "4c", 0, 0.4105, 0.25], ["Y", "8d", 0.25, 0.25, 0], ["Au", "4c", 0, 0.8822, 0.25], ["C", "4c", 0, 0.2501, 0.25], ["Sb", "4c", 0, 0.6126, 0.25]], "relaxed_in": "r²SCAN", "starting_structure": "a calculated one from the Alexandria database"}, "values": {"unscreened_plasma_energy_of_free_electrons_eV": null, "polarisation_of_plasmon_and_onset": "none, as they are those of the mean ε", "lowest_plasmon_eV": null, "interband_onset_eV": null, "reflectance_percent": {"450 nm": 40, "550 nm": 42, "633 nm": 40, "650 nm": 40}, "permittivity_at_633_nm": {"ε1": 6.1, "ε2": 12}, "interband_ε2": {"0.5 eV": 27, "0.75 eV": 24, "1 eV": 24, "1.25 eV": 18, "1.5 eV": 13, "2 eV": 12, "3 eV": 9.6, "5 eV": 7.6}, "colour_CIELAB": {"L*": 70, "a*": -3, "b*": 1, "C*": 3}, "sunlight_absorbed_by_an_opaque_piece_percent": 56, "daylight_through_a_10_nm_film_percent": 34, "width_of_hyperbolic_range_eV": 0.0, "absorption_of_a_small_sphere_in_water_um2_per_um3": {"400 to 700 nm": 16, "700 to 1350 nm": 7.1}, "mean_interband_ε2_from_800_to_2500_nm": 21}, "ground_state": {"method": "r²SCAN", "program": "dft", "energy_above_hull_meV_per_atom": 40, "magnetic_order": "none"}, "notes_on_the_results": {"notes": ["In this method it is a semimetal, whose few free carriers depend on how the Fermi level is smeared. Their plasma energy comes out about 1.4 eV (1.3 along a, 1.5 along b and 1.3 along c), which is too rough to count as a value, and the plasmon gets none either.", "The mean ε₂ of the transitions between bands is already over 1 at 0.3 eV, the lowest energy that is looked at, so no onset is given.", "At 633 nm, by axis, ε is 6.1 + 11i along a, 9.2 + 9.0i along b and 2.9 + 15i along c. Depending on the polarisation, it reflects 38% along a, 35% along b and 46% along c, a contrast of 11 points.", "The absorption of a small sphere of it in water has no strong, clear peak between 0.5 and 5 eV, but rises to 56 μm² per μm³ by 5 eV. The sphere's plasmon needs ε₁ near −3.5 and a small ε₂.", "From 4.40 eV to 5.40 eV, ε₁ is negative for one polarisation and positive for another, and that is the widest of several such stretches. But to count as hyperbolic it has to be larger in size than ε₂ in both, and no such range is 0.05 eV wide. Within that stretch it comes nearest at 5.16 eV, where ε is −2.3 + 6.7i along a, 2.5 + 7.4i along b and −0.82 + 7.8i along c."]}, "run_times": {"this_property": ["r²SCAN single point with independent-particle optics (14 atoms, 200 k-points, 100-point k-mesh for the optics, 220 bands, k·p interpolation between the k-points): 2.8 min on 4 vCPUs (AMD EPYC)."]}}